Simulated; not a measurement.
{"formula": "Ti4GaAsN2", "space_group": "P-6m2", "property": "plasma frequency and Fermi velocity", "method": {"name": "r²SCAN", "program": "The DFT code and BoltzTraP2 26.3.1", "known_error": "In our tests on 28 metals, its plasma frequencies missed the measured ones by 13% in the median and were mostly too high, most of all in the magnets Fe and FeSn, at 1.7 and 2.6 times the measured."}, "notes": ["BoltzTraP2 interpolated the bands from 192 irreducible k-points. The sums over the Fermi surface are at 300 K, without spin–orbit coupling. The plasma frequency is Drude's, unscreened. All electrons are taken to have one mean free path λ, which isn't calculated. Correlations that make electrons heavier are left out."], "values": {"plasma_frequency_eV": 2.81, "rms_fermi_velocity_1e5_m_per_s": 3.01, "resistivity_times_mean_free_path_1e-16_ohm_m2": 21.2, "lowest_plasma_frequency_eV": 2.54, "highest_plasma_frequency_eV": 2.94, "resistivity_times_mean_free_path_along_best_axis_1e-16_ohm_m2": 19.0, "resistivity_times_mean_free_path_along_worst_axis_1e-16_ohm_m2": 27.6}, "structure": {"cell": {"a": 3.1, "c": 12.412}, "sites": [["Ti", "2g", 0, 0, 0.3513], ["Ti", "2h", "1/3", "2/3", 0.1722], ["Ga", "1a", 0, 0, 0], ["As", "1d", "1/3", "2/3", 0.5], ["N", "2i", "2/3", "1/3", 0.2596]], "relaxed_in": "r²SCAN", "starting_structure": "a calculated one from the Open Quantum Materials Database"}, "ground_state": {"method": "r²SCAN", "program": "dft", "energy_above_hull_meV_per_atom": 69, "magnetic_order": "none"}, "notes_on_the_results": {"notes": ["The plasma frequency is 2.94 eV in the ab plane and 2.54 along c, with a root mean square of 2.81. On their own k-mesh, these sums have 0.43 states per eV and atom at the Fermi level.", "The resistivity times λ is 19.0 × 10⁻¹⁶ Ω m² in the ab plane and 27.6 along c, with a harmonic mean of 21.2."]}, "run_times": {"this_property": ["r²SCAN single point with band energies, 2 runs (8 atoms, 676 k-points): 19 s (bands at 81 k-points) and 27 s (bands at 192 k-points) on 4 vCPUs (AMD EPYC).", "r²SCAN single point with band energies (8 atoms, 676 k-points, bands at 320 k-points): 12 s on 16 vCPUs (AMD EPYC).", "BoltzTraP2, band interpolation and Boltzmann transport, 2 runs (8 atoms, 8 bands): 6 s (81 irreducible k-points) and 6 s (192 irreducible k-points) on 4 vCPUs (AMD EPYC).", "Together these used 7.1 vCPU-minutes."]}}